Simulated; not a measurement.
{"formula": "Pd2InSb", "space_group": "P-6m2", "property": "Mössbauer parameters", "of": {"nucleus": "121Sb"}, "method": {"name": "r²SCAN", "program": "dft", "known_error": "In our tests its isomer shifts missed 16 measured ones by 0.5 mm/s on average, and its quadrupole couplings missed 83 measured ones of various elements, three of them Sb's, by 10% in the median."}, "notes": ["The parameters are for atoms at rest. Velocities are for the γ ray of 37.13 keV. The coupling is eQVzz, for the ground level's tabulated quadrupole moment Q of −543 mb (Stone, IAEA, INDC(NDS)-0833, 2021).", "The isomer shift is against InSb, from the density at the nucleus by a straight line that is fitted to the measured shifts of 16 sites. In our tests that line put InSb itself at +0.47 mm/s, and not at zero. How well it ranks similar crystals hasn't been tested.", "Spin–orbit coupling is left out, which can move the gradients at and beside In and Sb. In our tests it moved some heavy elements' by next to nothing, and Bi's in Bi₂Se₃ by over half."], "structure": {"cell": {"a": 4.095, "c": 5.567}, "sites": [["Pd", "2g", 0, 0, 0.2537], ["In", "1c", "1/3", "2/3", 0], ["Sb", "1f", "2/3", "1/3", 0.5]], "relaxed_in": "r²SCAN", "starting_structure": "a calculated one, made by putting other elements into a structure from the Materials Project or the Crystallography Open Database and relaxing it with the learned potential PET-OMat"}, "values": {"sites": {"Sb": {"isomer_shift_mm_per_s": -0.26, "quadrupole_coupling_mm_per_s": -1.75, "Vzz_1e21_V_per_m2": 4.0, "asymmetry": 0, "Vzz_axis": "along c"}}}, "ground_state": {"method": "r²SCAN", "program": "dft", "energy_above_hull_meV_per_atom": 32, "magnetic_order": "none"}, "notes_on_the_results": {"notes": ["By Löwdin's projections, Sb's valence shell holds 1.64 s and 3.23 p electrons, of which the p orbital along the axis of Vzz holds 1.04 electrons, and the two across it 1.09 each on average. These counts move charge from anions to cations, so they compare only between sites with like neighbours, and to about 0.03 electron. In our tests an imbalance of under 0.2 electron followed the gradient poorly. In a few test crystals an s electron was worth about −19 mm/s of shift, and a p electron +1.", "The remaining notes are on the crystal's structure and ground state.", "Another structure of this formula, one from Alexandria in space group P2_1/c, lies 26 meV per atom below the crystal."]}, "run_times": {"this_property": ["r²SCAN single point with electric field gradients (4 atoms, 14,580 k-points): 17 s on 16 vCPUs (AMD EPYC).", "r²SCAN single point with electric field gradients (4 atoms, 6,000 k-points): 30 s on 4 vCPUs (AMD EPYC).", "r²SCAN single point (4 atoms, 3,072 k-points): 25 s on 4 vCPUs (AMD EPYC).", "Together these used 8.2 vCPU-minutes."]}}